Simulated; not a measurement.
{"formula": "BaAgZnF6", "space_group": "C2", "property": "magnetic ordering temperature, exchange couplings and magnons", "method": {"name": "r²SCAN fit to collinear orders' energies, with a classical Monte Carlo", "program": "The DFT code and UppASD 6.0.2", "known_error": "Our tests had too few crystals with such spins to give its error."}, "notes": ["These values belong to the calculated collinear order, which may well not be the real one, and another order would have others.", "The couplings are from the energies of collinear orders, with the relaxed crystal held. 20 runs were made, in cells of up to 36 atoms. The k-meshes have 16 to 36 points.", "The model leaves out anisotropy, which can hold a collinear order against a small gain.", "The Curie–Weiss temperature is much rougher than an ordering temperature, and can have the wrong sign where couplings compete.", "A coupling's neighbours are the number of such pairs that an atom of its first site has, on average.", "With the same couplings, quantum spins S would have mean-field and Curie–Weiss temperatures (S + 1)/S times as large as these classical ones.", "The remaining notes are on the crystal's structure and ground state.", "r²SCAN can choose the wrong magnetic order, or give one to a crystal that really has none."], "caution": "Some of these results are doubtful; see the notes after them.", "values": {"curie_temperature_K": null, "mean_field_temperature_K": null, "curie_weiss_temperature_K": 1.5, "model_keeps_the_order": false, "magnon_bandwidth_meV": null, "mean_spins_with_what_they_induce_μB": {"Ag": 1.0}, "chief_couplings": [{"pair": "Ag–Ag", "distance_Å": 5.53, "neighbours": 4, "J_meV": 0.09}, {"pair": "Ag–Ag", "distance_Å": 5.53, "neighbours": 2, "J_meV": -0.02}, {"pair": "Ag–Ag", "distance_Å": 5.8, "neighbours": 2, "J_meV": 0.04}, {"pair": "Ag–Ag", "distance_Å": 7.74, "neighbours": 4, "J_meV": 0.0}, {"pair": "Ag–Ag", "distance_Å": 7.85, "neighbours": 2, "J_meV": -0.01}, {"pair": "Ag–Ag", "distance_Å": 7.91, "neighbours": 4, "J_meV": 0.0}, {"pair": "Ag–Ag", "distance_Å": 8.19, "neighbours": 2, "J_meV": 0.0}]}, "structure": {"cell": {"a": 5.8, "b": 9.417, "c": 5.54, "beta": 92.41}, "sites": [["Ag", "2a", 0, 0, 0], ["Ba", "2b", 0, 0.3284, 0.5], ["Zn", "2a", 0, 0.6594, 0], ["F", "4c", 0.134, 0.827, 0.203], ["F", "4c", 0.1505, 0.5286, 0.2335], ["F", "4c", 0.197, 0.1571, 0.1901]], "relaxed_in": "r²SCAN", "starting_structure": "a calculated one from the Alexandria database"}, "ground_state": {"method": "r²SCAN", "program": "dft", "energy_above_hull_meV_per_atom": 60, "magnetic_order": "ferromagnetic", "kind_of_order_is_decided_in_this_method": false}, "notes_on_the_results": {"notes": ["They are fitted to E = −Σ J e·e over pairs of unit vectors, so a positive J favours parallel spins. There are 7 couplings, out to 8.2 Å, which take in those of longer bonds. The fit misses the energies by 0.00 meV per spin, where those energies span 0.41 meV per spin. Divalent silver is like divalent copper, for which KCuF₃ came out over four times too warm, and it has hardly been tested here.", "All of one atom's couplings add up to: Ag +0.38 meV.", "Cooled in UppASD, the model ends in another collinear order, 0.04 meV per spin below this order. That gain is 18.8% of the cooled state's energy. In that state the Ag–Ag pairs at 5.53 Å that are parallel in this order have a mean cosine of +0.33, and the Ag–Ag pairs at 7.85 Å that are parallel in this order have a mean cosine of −1.00.", "In a classical Monte Carlo (UppASD) the cooled state orders at 1.3 K, against 1.8 K in mean field. Since that state isn't the collinear order that was calculated, neither of its temperatures is given as a value.", "The remaining notes are on the crystal's structure and ground state.", "The magnetic order is undecided, since the lowest states are too close to rank with confidence.", "The gap depends on the order: in r²SCAN and on the same k-points, another state, with opposed spins and no net moment, has a gap that is 0.05 eV wider.", "Without a U, the gap in r²SCAN of a compound with moments on an open d shell can be several times too narrow."]}, "run_times": {"this_property": ["r²SCAN single point, 6 runs (18 atoms, spin-polarised): from 23 s (32 k-points) to 48 s (36 k-points) on 4 vCPUs (AMD EPYC), summing to 3.1 min.", "r²SCAN single point, 14 runs (spin-polarised): from 11 s (18 atoms, 32 k-points) to 33 s (36 atoms, 18 k-points) on 16 vCPUs (AMD EPYC), summing to 4.8 min.", "UppASD, classical Heisenberg Monte Carlo temperature scan with the model's ground state (1 spin and 10 couplings per cell, supercells of some thousands of spins): 25 s on 16 vCPUs (Intel Xeon).", "Together these used 97 vCPU-minutes."]}}